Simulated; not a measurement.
{"formula": "SrGa2Ge2", "space_group": "P-3m1", "property": "relaxed structure and formation energy", "method": {"name": "r²SCAN", "program": "dft", "known_error": "On alloys and other crystals with few anions or none in our tests, it missed measured formation enthalpies by 0.05 eV per atom and volumes by 1.5% on average. Its competing phases and elements may have used any of our builds. Put on one zero, their energies agreed within 0.13 meV per atom in nine of ten, but about one magnetic run in fifty ended in another state."}, "notes": ["A learned potential took the relaxation's first steps, and DFT finished it. No distortion of lower symmetry was looked for, except any that an order of spins or orbitals brings, so the crystal may be unstable against one.", "The hull is built from a list of measured and predicted phases of these elements, in the same method. Most of those were relaxed by a learned potential and then loosely by DFT, which in a few left the potential's cell as it was.", "The states at the Fermi level are averaged over about 0.1 eV.", "The formation energy is relative to fcc Sr (ferromagnetic in r²SCAN, unlike the real metal; the moments lower that metal by about 8 meV per Sr atom), α-Ga and diamond Ge.", "Our list of phases has no other structure of this formula, so none was compared."], "values": {"formation_energy_eV_per_atom": -0.392, "energy_above_hull_meV_per_atom": 36, "cohesive_energy_eV_per_atom": 3.44, "band_gap_eV": 0.0, "states_at_fermi_level_per_eV_per_atom": 0.14, "unenhanced_sommerfeld_coefficient_mJ_per_K2_per_mol_of_atoms": 0.34, "density_g_per_cm3": 5.33, "volume_Å3_per_atom": 23.21, "magnetic_order": "none", "dimensions_of_bonding": 3, "is_polar": false, "nearest_neighbours_Å": {"Ga–Ge": 2.54, "Sr–Ge": 3.19}, "neighbours": {"Sr": "6 Ge at 3.19 Å and 6 Ga at 3.66 Å", "Ga": "4 Ge (3 at 2.54 and 1 at 2.69 Å), 3 Ga at 3.17 Å and 3 Sr at 3.66 Å", "Ge": "4 Ga (3 at 2.54 and 1 at 2.69 Å) and 3 Sr at 3.19 Å"}, "lowest_mixture_of_other_formulas": [{"formula": "Sr3Ga4Ge6", "space_group": "C2/m", "share_of_atoms": 0.433, "formation_energy_eV_per_atom": -0.468, "structure_is_by_analogy": true}, {"formula": "SrGa2Ge3", "space_group": "Cmc2_1", "share_of_atoms": 0.4, "formation_energy_eV_per_atom": -0.362, "structure_is_by_analogy": true}, {"formula": "SrGa4", "space_group": "I4/mmm", "share_of_atoms": 0.167, "formation_energy_eV_per_atom": -0.479, "structure_is_from": "the Materials Project"}], "energy_above_that_mixture_meV_per_atom": 36}, "structure": {"cell": {"a": 4.241, "c": 7.452}, "sites": [["Sr", "1a", 0, 0, 0], ["Ga", "2d", "1/3", "2/3", 0.3652], ["Ge", "2d", "1/3", "2/3", 0.7261]], "relaxed_in": "r²SCAN", "before_relaxation": {"source": "a calculated one from the Alexandria database", "space_group": "P-3m1", "cell": {"a": 4.297, "c": 7.467}, "sites": [["Sr", "1a", 0, 0, 0], ["Ga", "2d", "1/3", "2/3", 0.3646], ["Ge", "2d", "1/3", "2/3", 0.7284]]}}, "notes_on_the_results": {"notes": ["The relaxed crystal is itself among the listed phases, one built by analogy with a form of SrAl₂Ge₂.", "No moments survive from a start with parallel spins.", "It has no gap, as the valence and conduction bands overlap, by at least 0.68 eV."]}, "run_times": {"relaxation_and_ground_state": ["The learned potential PET-MAD, first guess at the structure, which DFT may not use (5 atoms): 9 s on 4 vCPUs (Intel Xeon).", "r²SCAN single point, 4 runs (5 atoms): from 5 s (81 k-points, spin-polarised) to 10 s (972 k-points) on 4 vCPUs (Intel Xeon), summing to 28 s.", "r²SCAN relaxation (5 atoms, 375 k-points, 6 steps): 10 s on 4 vCPUs (Intel Xeon).", "r²SCAN relaxation (5 atoms, 972 k-points, 4 steps): 5 s on 16 vCPUs (AMD EPYC).", "r²SCAN single point with band energies, 3 runs (5 atoms, 450 k-points): from 7 s (bands at 34 k-points) to 19 s (bands at 238 k-points) on 4 vCPUs (Intel Xeon), summing to 33 s.", "r²SCAN single point with band energies (5 atoms, 450 k-points, bands at 776 k-points): 9 s on 16 vCPUs (Intel Xeon).", "Together these used 9.1 vCPU-minutes."]}}